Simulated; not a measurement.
{"film": "amorphous In–Ga–Zn oxide (In:Ga:Zn = 1:1:4)", "defect": "one added Cl", "series": "Added Cl atoms in amorphous In–Ga–Zn oxide (In:Ga:Zn = 1:1:4), from site to site", "method": "Plane-wave PAW DFT in our DFT code, at the one k-point (¼, ¼, ¼) and at the film's own fixed lattice. r²SCAN found the structures, with the middle of a smooth cutoff at 330 eV in the searches and then at 540 eV. HSE06, DD-PBE0 and HISS are single points at those structures, at 510 eV. DD-PBE0 has 1/ε∞ = 0.272 of exact exchange, by the film's calculated ε∞, and HISS is a double range-separated hybrid. An even number of electrons was relaxed without spin, and then tested for a lower magnetic state in r²SCAN, but not in the hybrids. \"HSE06, relaxed\" is no single point, but has each structure converged again in HSE06. At each charge DFT relaxed starting structures about the site. Where a first round of those gave a form of the wanted sort, with an even number of electrons, a learned potential proposed more. The lowest form of that sort was taken, which needn't be the lowest in the cell. Where hops were searched, it then settled, step by step, into any lower minimum that it reaches with its charge kept, either over less than 0.2 eV or, if that minimum is no hop away, by a way no higher than its lowest hop. The film wasn't annealed about it. Only the ion Cl⁻ was searched, between the film's atoms or in the place of an O that it pushes out. The first starts lay within about 3.5 Å of the chosen O, and were followed wherever they relaxed to. A formation energy has the Fermi level at the same method's conduction edge, counts Cl from ½Cl₂ at rest, and has Kumagai and Oba's correction for a charge's images. The edges are from a 2×2×2 mesh through Γ. Electrons that spread over more than a quarter of the atoms are the band's, and give no value. Atoms' charges and spins, lengths and harmonic wavenumbers are r²SCAN's, the last with all but the defect's own atoms held. A free energy adds the ideal gases, those atoms' modes and an O₂'s spin states, less the chosen O's three modes for each O of the film that those atoms include or replace, and no other change in the film's vibrations or edges. To see whether the glass itself had relaxed, each of r²SCAN's forms was undone and relaxed, which can miss a gain. A form one hop away wasn't, and may include one. It's the end of a hop that was recorded, and others may end lower. In, Ga and Zn count as bonded to O, F or N within 2.65, 2.35 and 2.5 Å, and to Cl within 0.35 more. Two anions are bonded within 2.1 Å, or 2.3 with Cl. A metal's count of O leaves out an added O₂. Its bond to O is broken or made if it passes that length by 0.15 Å on both sides. Coordinates are in Å from the middle of the defect's anions, or from the O that has most of a lone hole, as are a form's distances to the chosen site and to other forms. The film's change leaves out any atom that is added or taken out, with its bonds.", "film's_making": "The film is modelled by 6 cubic, periodic and stoichiometric cells of 156 atoms, with no surface and no hydrogen of their own. A learned potential cooled each from a melt, at 10 K/ps from 1,900 to 700 K, at no pressure. 2 more of this film's cells were dropped for beginning to crystallise. r²SCAN relaxed the cells to zero pressure, though a cube keeps a shear stress of about 1 GPa, and aged them: it put a vacancy (neutral, and +2) or a proton at each O, or a hydride beside each metal atom, relaxed, undid that and relaxed again, and kept any form that was over 0.04 eV lower with no O–O or metal–metal bond. A wider search can still find lower ones. A sputtered or ALD film isn't made so, and its structure may differ.", "known_errors": "At 30 sites of ten such defects in three compositions, r²SCAN's search was repeated with up to twice the starts and other random shakes. Of their 55 forms, 51 kept their energy within 0.05 eV. The other four differed by 0.3 to 0.5 eV (20 to 35% of r²SCAN's mean gap), two each way, so a search can miss a lower form. In cells four times as large, relaxed again in r²SCAN at the lower cutoff and with no new search, 55 formation energies moved by 0.13 eV, and 39 levels by 0.12 (root mean squares; both about 9% of that gap). Those of charged added O, of two holes and of two trapped electrons moved by up to 0.5. At the same structures, 16 r²SCAN levels differed in VASP by 0.04 eV, and 47 formation energies by 0.08 (root mean squares; 3 and 6% of that gap).", "lab_check": "No energy or level of this defect in an amorphous film was compared with a measurement, so those and their trends with composition are unchecked. In crystals, the enthalpies of making ZnCl₂, GaCl₃ and InCl₃ from their metals' oxides and Cl₂, with O₂ given off, were compared with measured ones, at 298 K and with r²SCAN's harmonic modes. HSE06's were 0.06 eV off for each Cl (a root mean square; 25% of these small enthalpies), within our bar of 0.2 eV, r²SCAN's 28%, DD-PBE0's 24% and HISS's 9%. HSE06's changes between metals were off by 12% of the measured changes, within our bar of 50%. None has dispersion, which would lower these open crystals, so errors may cancel there. HSE06's gap of amorphous InGaZnO₄ is 21% under measured ones, and DD-PBE0's and HISS's are 8 to 9% over.", "cell": {"atoms": "In12 Ga12 Zn48 O84", "side_Å": 12.43, "film's_density_g/cm³": 5.7}, "site": "cell 2, site 110, an O that was chosen at random, apart from its cell's others", "cell's_gap_eV": {"r²SCAN": 1.26, "HSE06": 2.4, "DD-PBE0": 3.3, "HISS": 3.3, "HSE06, relaxed": 2.43}, "calculated_static_permittivity_in_the_correction": 12.2, "charges": [{"charge": "−1", "starting_structures": "45", "it_is": "a chloride ion", "its_anions": [{"atom": "Cl", "its_metals_(and_how_many_O_each_has)": "Zn at 2.45 Å (3 O), Zn at 2.49 Å (3 O), Zn at 2.65 Å (3 O), Zn at 2.76 Å (4 O)", "Bader_charge_e": -0.68}], "from_the_chosen_site_Å": 2.28, "film's_change": {"furthest_move": "O by 1.10 Å", "move_over_0.5_Å": "8 O and 4 Zn", "bonds_broken": "2 In–O and 6 Zn–O", "bonds_made": "1 In–O and 6 Zn–O"}, "atoms_within_3.5_Å_xyz": "Cl 0.00 0.00 0.00; Zn 0.16 2.30 0.82; Zn -0.87 -0.62 -2.25; Zn 1.87 -1.61 0.97; Zn -2.72 0.30 -0.37; O -1.91 1.01 -2.14; O 0.39 -2.80 1.21; O 1.65 1.83 1.85; O 0.95 -0.41 -2.98; O -2.70 1.20 1.36; O -2.85 -1.70 -0.36; Zn -0.57 2.46 -2.22; O 2.92 -1.72 -0.54; Zn 0.01 -1.82 2.91; O -0.46 0.03 3.47", "its_own_atoms'_wavenumbers_cm⁻¹": [208, 190, 124], "of_which_the_images'_correction_in_r²SCAN_eV": 0.09, "to_add_for_a_free_energy_eV": {"against": "1 bar of Cl₂"}}], "notes": ["At charge −1, this is the form into which it settled while its hops were searched, 0.07 eV under the first search's lowest in r²SCAN.", "At charge −1, the film doesn't go back once the defect is undone, but in r²SCAN stays 0.09 eV over where it began."], "note_on_the_runs": "A run of rough relaxations has up to four, with the time of all and the steps of the longest.", "run_times": ["rough r²SCAN relaxations of a search, in our DFT code, 15 runs (156 to 157 atoms): 79 to 1,219 s each on 4 vCPUs (AMD EPYC, AMD EPYC 9755, Intel Xeon).", "relaxations with a learned potential, and not DFT (157 atoms): 6 s on one shared H100.", "r²SCAN relaxation and single point, in our DFT code, 5 runs (156 to 157 atoms): 215 to 522 s each on 8 vCPUs (AMD EPYC, AMD EPYC 9755, Intel Xeon).", "single points in HSE06, DD-PBE0, HISS, with the search for lower states, in our DFT code, 2 runs (157 atoms): 50 to 76 s each on one H100.", "HSE06 relaxation and single point, in our DFT code, 2 runs (157 atoms): 25 s each on one H100.", "r²SCAN force constants by finite differences, in our DFT code, 3 runs (156 to 157 atoms): 235 to 341 s each on 8 vCPUs (AMD EPYC, AMD EPYC 9755, Intel Xeon).", "the molecule Cl₂ in each method, with its modes, in our DFT code (2 atoms): 453 s on 8 vCPUs (Intel Xeon).", "rough r²SCAN relaxations of a search, in our DFT code (156 atoms): 28 s on 8 vCPUs (AMD EPYC).", "single points in HSE06, DD-PBE0, HISS, with the search for lower states, in our DFT code (156 atoms): 35 s on one H200.", "HSE06 relaxation and single point, in our DFT code (156 atoms): 18 s on one H200.", "single points in r²SCAN, HSE06, DD-PBE0, HISS, with the search for lower states, in our DFT code (156 atoms): 108 s on one H200.", "single points in HSE06, with the search for lower states, in our DFT code (156 atoms): 43 s on one H200."]}